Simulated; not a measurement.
{"formula": "(H3O)LiSO4", "space_group": "Pna2_1", "property": "point defect", "of": {"defect": "Mg on Li's site"}, "method": {"name": "r²SCAN supercell at one k-point, searched from several starting structures in PBEsol, corrected for its size, and set against HSE06's band edges", "program": "VASP 6.6.1, with our DFT code for the band edges and the permittivity, and pydefect 0.10.1 for the correction"}, "notes": ["Charges from +1 to −1 were calculated, in a supercell of 80 atoms whose images lie 10.1 Å apart. There, at one mean-value k-point, away from Γ, VASP relaxed ten defect structures with PBEsol, and then, with r²SCAN, the best at each charge that the defect held. A relaxation stops, often at its first step in the second functional, once it is predicted to gain under 4 meV more in the first or 8 meV in the second, and that gain is counted. One that runs out of steps may have up to 50 meV left. The size correction (after Kumagai and Oba) uses a static permittivity of 5.0 to 6.6 by axis.", "Only the nearest neighbours are listed, so longer bonds may be left out.", "The remaining notes are on the crystal's structure and ground state.", "The gap in r²SCAN is typically 20 to 30% too narrow, by our tests."], "caution": "Some of these results are doubtful; see the notes after them.", "values": {"stable_charges": null, "transition_levels": null, "formation_energy_with_fermi_level_at_valence_band_top_eV": null, "formation_energy_with_fermi_level_in_mid_gap_eV": null}, "structure": {"cell": {"a": 8.425, "b": 8.345, "c": 5.622}, "sites": [["Li", "4a", 0.1989, 0.0825, 0], ["H", "4a", 0.01, 0.1793, 0.4846], ["H", "4a", 0.0926, 0.6471, 0.923], ["H", "4a", 0.1003, 0.3388, 0.3594], ["S", "4a", 0.1891, 0.9361, 0.5024], ["O", "4a", 0.0133, 0.2995, 0.4678], ["O", "4a", 0.0221, 0.9887, 0.5301], ["O", "4a", 0.1984, 0.7753, 0.4032], ["O", "4a", 0.2319, 0.554, 0.8396], ["O", "4a", 0.2322, 0.4427, 0.2392]], "relaxed_in": "r²SCAN", "starting_structure": "a calculated one from the Materials Cloud three-dimensional crystals database, as copied in the data set Massive Atomic Diversity"}, "ground_state": {"method": "r²SCAN", "program": "our DFT code", "energy_above_hull_meV_per_atom": 10, "magnetic_order": "none"}, "notes_on_the_results": {"notes": ["The band edges are HSE06's, by our DFT code, 7.7 eV apart. Aligned by the mean electrostatic potential, HSE06's valence-band top lies 0.85 eV below r²SCAN's, and its conduction-band bottom 0.37 eV above r²SCAN's, whose gap is 6.46 eV with the supercell's settings. Unless it is said below, a deep level stays put while those edges move, so its depth changes by that edge's shift.", "The defect's levels aren't settled, since at a charge of −1 the whole cell rearranged. Started from the same rearrangement, the perfect supercell gains nothing that matters in PBEsol, so the rearrangement is the defect's own, and reaches too far for this cell.", "The study goes on without counting those runs of the defect, so none of the numbers below is settled. That leaves no calculated state at a charge of −1, though one there may be stable. It may lie far lower, so any formation energy below may be far too high, and any charge beyond those that were calculated is a guess. As the Fermi level rises through the gap, the defect's charge goes from +1 to 0. (+1/0) lies 6.80 eV above the valence-band top and 0.89 eV below the conduction-band bottom. A missing state could only deepen the donor level.", "At a charge of +1, it has 4 O at 1.92 to 1.98 Å, where Li had 4 O at 1.91 to 2.01 Å. At a charge of 0, with one unpaired electron and 37% of the atoms' spin on one Mg, it has 4 O at 2.06 to 2.10 Å, where Li had 4 O at 1.91 to 2.01 Å, and lies 0.5 Å off the site.", "Formation energy, not settled: 2.00 eV with the Fermi level in mid-gap (−1.85 eV at the valence-band top and 4.95 eV at the conduction-band bottom), under the conditions of growth that favour the defect most, with chemical potentials, counted from the elements at 0 K, of −5.82 eV for Mg and −3.57 eV for Li, in equilibrium with H₂ gas at 1000 K and 1 bar, solid (H₅O₂)₂(SO₄) from the Materials Project, solid (H₃O)HSO₄ from the Materials Project, solid Li₂SO₄ from the Materials Project and solid MgSO₄·H₂O from the Materials Project. Where the energy is below zero, the defect would form until it had moved the Fermi level. These energies put the crystal 10 meV per atom above its competing phases of other formulas, which is within the functional's error, so it is taken as level with them, which narrows the chemical potentials' range or fixes them.", "At a charge of 0 the defect can capture a hole from the valence-band top, which frees 6.80 eV. Its luminescence isn't settled, since its levels aren't, so these numbers are only for information. The atoms then move, by 5.2 amu^½ Å in mass-weighted distance, and give 1.70 eV to phonons, so the emission peaks at 5.09 eV. Of that relaxation, 0.58 eV is the correction for the cell's size, mostly for the ions' polarisation beyond it. The motion and its forces are only those within the cell. By the forces that set off that motion, the phonons' mean energy is 95 meV, and so the Huang–Rhys factor is 18. That makes the band 0.95 eV wide at half its height in the cold, and 0.97 eV at 300 K. The two states' parabolas cross 3.8 eV up, which is the classical barrier to capture without light. Any error in HSE06's gap passes into these energies.", "At a charge of −1 at least one starting structure didn't settle, or rearranged the whole cell, and is left out.", "These further numbers aren't settled. A state at a charge of −1 isn't counted, since the whole cell rearranged. If it is counted, then by r²SCAN's own states, at +1, 0 and −1, (+1/−1) lies 2.84 eV below the conduction-band bottom."], "on_the_method": {"known_error": "Twenty donors' levels were 0.15 eV from measured ones on average, but the seven deeper than 0.1 eV were 0.4 off and the worst 1.4; formation energies were 0.5 eV off for Schottky and Frenkel pairs, nearly all in halides, and a like calculation of neutral oxygen vacancies was 0.8 eV off."}}, "run_times": {"this_property": ["Our DFT code, r²SCAN single point, 2 runs (40 atoms): 11 s (24 k-points) and 45 s (120 k-points) on 4 vCPUs (Intel Xeon 6975P-C).", "Our DFT code, HSE06 single point (40 atoms, 16 k-points): 60 s on 16 vCPUs (AMD EPYC).", "Our DFT code, r²SCAN single point with band energies (40 atoms, 54 k-points, bands at 4 k-points): 14 s on 16 vCPUs (AMD EPYC).", "Our DFT code, r²SCAN DFPT Γ-point phonons, permittivity and Born charges with their ground state (40 atoms, 24 k-points, further k-points of its own for the field's response): 3.0 min on 4 vCPUs (AMD EPYC 9R45).", "pydefect, finite-size charge corrections, 17 runs: 2 to 3 s each on 4 vCPUs, summing to 35 s.", "Its runs, timed or not, include those on the perfect crystal, and any on an element, but not those behind its hull of competing phases."]}}